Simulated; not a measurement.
{"formula": "RbNH2SO3", "space_group": "Pbca", "property": "refractive index and optical absorption", "method": {"name": "r²SCAN by independent particles, moved to HSE06's gap, without excitons, local fields, phonons or spin–orbit coupling", "program": "dft", "known_error": "In our tests on 54 crystals with direct gaps over 1.2 eV, it missed the refractive index measured below the gap by 3% on average, while Abbe numbers were about a quarter too high, and absorption near the edge was often only half the measured."}, "notes": ["The onsets share the error of HSE06's gap. In our tests on 19 crystals other than halides to which it gave over 6 eV, HSE06 missed the measured gap, mostly an edge of absorption, by 0.65 eV on average, and was usually too narrow.", "The remaining notes are on the crystal's structure and ground state.", "The gap in r²SCAN is typically 20 to 30% too narrow, by our tests."], "values": {"refractive_index_at_long_wavelengths": 1.56, "electronic_permittivity": 2.42, "refractive_index_at_589_nm": 1.57, "refractive_index_at_589_nm_by_polarisation": {"along a": 1.58, "along b": 1.57, "along c": 1.56}, "birefringence_at_long_wavelengths": 0.013, "birefringence_at_589_nm": 0.014, "abbe_number": 80, "onset_of_direct_absorption_at_1_per_μm_eV": 8.23, "onset_above_band_gap_eV": 1.04, "onset_of_direct_absorption_at_10_per_μm_eV": 9.13, "direct_absorption_at_589_nm_per_μm": 0, "efficiency_of_an_ideal_solar_cell_0.5_μm_thick_by_direct_absorption_percent": 0.0}, "measured": ["Measured on RbNH2SO3 (phase not stated): size of the birefringence 0.015 (at 589 nm)."], "structure": {"cell": {"a": 7.396, "b": 7.793, "c": 14.524}, "sites": [["Rb", "8c", 0.1294, 0.1433, 0.0831], ["N", "8c", -0.0003, 0.5083, 0.826], ["H", "8c", 0.0821, 0.5336, 0.226], ["H", "8c", 0.0835, 0.6034, 0.8024], ["S", "8c", 0.1243, 0.1552, 0.3624], ["O", "8c", 0.0067, 0.7117, 0.6145], ["O", "8c", 0.225, 0.0912, 0.4416], ["O", "8c", 0.2461, 0.207, 0.2869]], "relaxed_in": "r²SCAN", "starting_structure": "a measured one from the Crystallography Open Database"}, "ground_state": {"method": "r²SCAN", "program": "dft", "energy_above_hull_meV_per_atom": 64, "magnetic_order": "none"}, "notes_on_the_results": {"notes": ["Every transition is moved up by 1.11 eV, which makes the least direct gap 7.27 eV, as in HSE06. The band gap in HSE06 is 7.19 eV, and without phonons nothing is absorbed between the two.", "The transition across r²SCAN's least direct gap, at Γ, is weak: its Kane energy 2|p|²/m is 0.09 eV, as a mean over polarisations (0.14 along a, 0.14 along b and 0.00 along c). That is summed over the 7 transitions within about 0.03 eV of the lowest. The first transition at that point whose mean Kane energy is 1 eV or more lies 1.28 eV higher.", "Direct absorption that is under 1 per μm, but can still matter in a thick piece, begins at the least direct gap of 7.27 eV.", "Some polarisation reaches 1 per μm at 7.95 eV, and at 8.52 eV all of them do, a spread of 0.57 eV. By axis, it is first reached at 8.32 eV along a, 7.95 eV along b and 8.52 eV along c.", "Up to 14 eV, the mean ε₂, smoothed by 0.1 eV, has a peak of 2.9 at 11.7 eV."]}, "run_times": {"this_property": ["HSE06 single point with band energies (64 atoms, 8 k-points, bands at 5 k-points): 38 s on 32 vCPUs (AMD EPYC).", "r²SCAN single point with independent-particle optics (64 atoms, 24 k-points, 12-point k-mesh for the optics, 355 bands, k·p interpolation between the k-points): 66 s on 16 vCPUs (AMD EPYC).", "r²SCAN single point with independent-particle optics (64 atoms, 24 k-points, 1 k-point for the optics, 126 empty bands): 34 s on 16 vCPUs (AMD EPYC).", "Together these used 47 vCPU-minutes."]}}